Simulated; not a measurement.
{"formula": "Na3Sm2BiS6", "space_group": "C2/m", "property": "orbital make-up of the electronic states", "method": {"name": "r²SCAN, with Löwdin's projections of the states", "program": "our DFT code", "known_error": "In our tests on 61 crystals, our DFT code and VASP agreed within 0.05 eV on a centre and 1 point on a share nine times in ten, but another choice of orbitals often changes a share by 10 to 60% of itself, and typically moves a centre by 0.1 eV, or by 0.3 for an early metal's d and 0.7 for a metal's p."}, "notes": ["Our DFT code projects the states on free atoms' orbitals, made orthogonal by Löwdin's method, and our own script averages over energy, so counts and shares are approximate.", "A shell's centre is the mean energy of the middle 80% of its filled states, over all its element's atoms, and its marks are the means around their 10% and 90% points. Its count includes its share of the bonds, so a formally empty shell has one too.", "Energies are from the valence-band top, and states are counted down to −17 eV. A shell may have gaps between its marks, so its centre is a mean and needn't be a level. Weight in a distant band can pull a mark far out, and the centre too.", "The shares of the highest filled and the lowest empty state are means over any states that are degenerate with them. Those within 0.3 eV can differ, since a flatter band nearby can outweigh that state.", "The rest of the states lies in shells that aren't named, such as most elements' outer s, or in no orbital, as between the atoms. Most metals' empty p shells aren't projected on, so their neighbours' counts and shares take in part of that weight.", "The d shell of Sm is wide enough to take in part of the neighbours' states, so its weight in the filled states can be too high.", "These states are calculated without spin–orbit coupling, which would split Bi 6p.", "The remaining notes are on the crystal's structure and ground state.", "Sm is calculated as trivalent, with its 4f electrons held in the core, so their moment and levels are left out. Its PAW file is pslibrary's, regenerated with an added f projector that was set by agreement with VASP.", "Sm's empty 4f level may really lie below the conduction band, and narrow the gap.", "Without spin–orbit coupling, the gap in r²SCAN of a compound of Pb, Bi or Po can be far wider than the real one, as it is in PbTe and Bi₂Te₃.", "With spin–orbit coupling a gap in r²SCAN is usually too narrow, so it needn't be nearer the real one than the gap without.", "The ground state's values with spin–orbit coupling are our DFT code's without it, plus the changes that VASP finds in r²SCAN, since our DFT code can't add it with our PAW files that hold 4f electrons in the core."], "caution": "The crystal's structure or ground state is in some doubt; see the notes after the results.", "values": {"filled_shells": {"Sm 5d": {"electrons_per_atom": 1.8, "centre_eV": null, "lower_mark_eV": null, "upper_mark_eV": -1.0}, "Bi 6s": {"electrons_per_atom": 2.0, "centre_eV": -9.38, "lower_mark_eV": -12.6, "upper_mark_eV": -1.9}, "Bi 6p": {"electrons_per_atom": 2.1, "centre_eV": null, "lower_mark_eV": null, "upper_mark_eV": -2.2}, "S 3p": {"electrons_per_atom": 4.9, "centre_eV": -1.56, "lower_mark_eV": -3.1, "upper_mark_eV": -0.5}}, "shares_within_0.3_eV_of_the_valence_band_top_percent": {"S 3p": 79, "Bi 6s": 11, "Sm 5d": 7, "the rest": 2}, "shares_within_0.3_eV_of_the_conduction_band_bottom_percent": {"Sm 5d": 75, "S 3p": 10, "Bi 6p": 2, "the rest": 13}, "shares_of_the_highest_filled_state_percent": {"S 3p": 79, "Bi 6s": 12, "Sm 5d": 7, "the rest": 2}, "shares_of_the_lowest_empty_state_percent": {"Sm 5d": 75, "S 3p": 10, "the rest": 15}}, "structure": {"cell": {"a": 7.035, "b": 12.186, "c": 7.054, "beta": 109.4}, "sites": [["Na", "2a", 0, 0, 0], ["Na", "4g", 0, 0.3365, 0], ["Sm", "4h", 0, 0.167, 0.5], ["Bi", "2d", 0, 0.5, 0.5], ["S", "4i", 0.2423, 0, 0.7341], ["S", "8j", 0.2459, 0.3323, 0.7346]], "relaxed_in": "r²SCAN", "starting_structure": "a calculated one from the Alexandria database"}, "ground_state": {"method": "r²SCAN", "program": "our DFT code", "energy_above_hull_meV_per_atom": 0, "magnetic_order_without_4f_moments": "none"}, "notes_on_the_results": {"notes": ["Part of Sm 5d lies far down, among the s bands, which pull its lower mark down to −11.3 eV, and can pull its centre too, which comes out at −2.96 eV, so neither is given as a value.", "Part of Bi 6p lies far down, among the s bands, which pull its lower mark down to −11.4 eV, and can pull its centre too, which comes out at −3.93 eV, so neither is given as a value.", "The remaining notes are on the crystal's structure and ground state.", "The ground state's band edges weren't searched for again with spin–orbit coupling, so its gap with that may be too wide."]}, "run_times": {"this_property": ["Our DFT code, r²SCAN single point with density of states (12 atoms, 100 k-points, 900-point k-mesh for the density of states): 47 s on 16 vCPUs (Intel Xeon)."]}}